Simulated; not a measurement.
{"formula": "BiScWO6", "space_group": "P-31c", "property": "surface energy and band edges", "of": {"face": "(1 0 -1 2)", "termination": "O, with O at 0.08 Å and O at 0.21 Å beneath it as cut"}, "method": {"name": "r²SCAN on a slab", "program": "dft"}, "notes": ["The cut breaks 5.6 Bi–O (2.38 Å), 2.8 Sc–O (2.09 Å) and 2.8 W–O (1.92 Å) bonds per nm², for the two new faces together.", "The slab is bare and stoichiometric. A learned potential (PET-OMat) chose its cut and starting positions, from which r²SCAN relaxed it.", "The values leave out spin–orbit coupling.", "The remaining notes are on the crystal's structure and ground state.", "The gap in r²SCAN is typically 20 to 30% too narrow, by our tests.", "With spin–orbit coupling a gap in r²SCAN is usually too narrow, so it needn't be nearer the real one than the gap without."], "caution": "Some of these results are doubtful; see the notes after them.", "structure": {"cell": {"a": 5.317, "c": 9.769}, "sites": [["Bi", "2b", 0, 0, 0], ["Sc", "2c", "1/3", "2/3", 0.25], ["W", "2d", "2/3", "1/3", 0.25], ["O", "12i", 0.0239, 0.377, 0.6402]], "relaxed_in": "r²SCAN", "starting_structure": "a calculated one from the Alexandria database", "slab": {"atoms": 72, "thickness_A": 13.4, "surface_cell": {"a": 5.32, "b": 13.43, "gamma": 90.0}}}, "values": {"surface_energy_J_per_m2": null, "ionisation_energy_eV": null, "electron_affinity_eV": null}, "ground_state": {"method": "r²SCAN", "program": "dft", "energy_above_hull_meV_per_atom": 41, "magnetic_order": "none"}, "notes_on_the_results": {"notes": ["More than 3.5 Å below the face, neighbouring atoms move 0.5 Å against each other as the slab relaxes, so it may no longer be a piece of this crystal. So its figures are unreliable, and none is given as a value."], "on_the_method": {"known_error": "None applies, since it gives no value."}}, "run_times": {"this_property": ["The learned potential PET-OMat, first guess at the structure, which DFT may not use (18 atoms): 9 s on 4 vCPUs (AMD EPYC).", "The learned potential PET-OMat, screening and relaxations of candidate slabs, 3 runs (at most 128 atoms): from 2.5 min (1 face) to 12 min (14 faces) on 16 vCPUs (AMD EPYC), summing to 17 min.", "r²SCAN relaxation in a fixed cell, 5 runs (8 k-points, cell with vacuum): from 38 s (54 atoms, 8 steps) to 73 s (108 atoms, 8 steps) on 16 vCPUs (AMD EPYC), summing to 4.5 min.", "r²SCAN single point, 8 runs: from 8 s (36 atoms, 36 k-points) to 50 s (108 atoms, 12 k-points, cell with vacuum) on 16 vCPUs (AMD EPYC), summing to 3.3 min.", "r²SCAN single point, 2 runs (18 atoms): 10 s (64 k-points) and 13 s (72 k-points) on 4 vCPUs (AMD EPYC).", "r²SCAN single point with band energies, 2 runs (12 k-points, bands at 22 k-points, cell with vacuum): 64 s (90 atoms) and 96 s (108 atoms) on 16 vCPUs (AMD EPYC).", "r²SCAN single point with band energies, 2 runs (18 atoms, 48 k-points, bands at 1 k-point): 6 s each on 4 vCPUs (AMD EPYC).", "HSE06 single point (18 atoms, 48 k-points): 18 s on 16 vCPUs (AMD EPYC).", "HSE06 single point, 2 runs (6 k-points, cell with vacuum): 89 s (54 atoms) and 2.4 min (72 atoms) on 16 vCPUs (AMD EPYC).", "Together these used 8.4 vCPU-hours.", "These runs were for 3 cuts of its faces together."]}}